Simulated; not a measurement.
{"formula": "La7Br12Cl", "space_group": "R-3", "property": "band gap", "method": {"name": "HSE06, without phonons or spin–orbit coupling, but for the values that name the coupling", "program": "dft", "known_error": "In our tests on 27 semiconductors to which it gave under 1 eV, HSE06 missed the measured gap by 0.2 eV on average."}, "notes": ["The change that spin–orbit coupling makes to the gap is from HSE06 made self-consistent with it."], "values": {"band_gap_eV": 0.26, "gap_type": "direct", "valence_top_at": "Γ", "conduction_bottom_at": "Γ", "least_direct_gap_eV": 0.26, "band_gap_with_spin_orbit_eV": 0.26, "least_direct_gap_with_spin_orbit_eV": 0.26}, "structure": {"cell": {"a": 14.992, "c": 10.11}, "sites": [["La", "3a", 0, 0, 0], ["La", "18f", 0.0447, 0.1635, 0.3341], ["Br", "18f", 0.0236, 0.589, 0.1644], ["Br", "18f", 0.053, 0.1951, 0.8474], ["Cl", "3b", 0, 0, 0.5]], "relaxed_in": "r²SCAN+rVV10", "starting_structure": "a calculated one from the Open Quantum Materials Database"}, "ground_state": {"method": "r²SCAN+rVV10", "program": "dft", "energy_above_hull_meV_per_atom": 35, "band_gap_eV": 0.17, "magnetic_order": "none"}, "run_times": {"this_property": ["HSE06 single point with band energies, 3 runs (20 atoms, 3×3×3 k-mesh, bands at 3 k-points): 26 to 31 s each on 32 vCPUs (Intel Xeon), summing to 86 s.", "HSE06 single point with band energies, 2 runs (20 atoms, 2×2×2 k-mesh, bands at 3 k-points): 29 to 35 s each on 16 vCPUs (Intel Xeon).", "r²SCAN+SOC single point with band energies (20 atoms, 3×3×3 k-mesh, with a search for the band edges over many further k-points): 37 s on 16 vCPUs (Intel Xeon).", "HSE06 single point (20 atoms, 2×2×2 k-mesh): 21 s on 16 vCPUs (Intel Xeon).", "HSE06+SOC single point (20 atoms, 2×2×2 k-mesh): 94 s on 16 vCPUs (Intel Xeon).", "HSE06+SOC single point with band energies, 2 runs (20 atoms, 2×2×2 k-mesh, bands at 3 k-points): 2.3 to 3.4 min each on 32 vCPUs (Intel Xeon).", "r²SCAN single point (20 atoms, 3×3×3 k-mesh): 16 s on 4 vCPUs (Intel Xeon).", "r²SCAN single point (20 atoms, 4×4×4 k-mesh): 10 s on 16 vCPUs (Intel Xeon).", "r²SCAN single point with band energies, 2 runs (20 atoms, 54 k-points): 14 s (bands at 13 k-points) and 22 s (bands at 40 k-points) on 16 vCPUs (Intel Xeon).", "Together these used 5.0 vCPU-hours."]}}